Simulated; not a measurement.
{"formula": "Pd2As", "space_group": "Cmc2_1", "property": "orbital make-up of the electronic states", "method": {"name": "r²SCAN, with Löwdin's projections of the states", "program": "our DFT code", "known_error": "In our tests on 61 crystals, our DFT code and VASP agreed within 0.05 eV on a centre and 1 point on a share nine times in ten, but another choice of orbitals often changes a share by 10 to 60% of itself, and typically moves a centre by 0.1 eV, or by 0.3 for an early metal's d and 0.7 for a metal's p."}, "notes": ["Our DFT code projects the states on free atoms' orbitals, made orthogonal by Löwdin's method, and our own script averages over energy, so counts and shares are approximate.", "A shell's centre is the mean energy of the middle 80% of its filled states, over all its element's atoms, and its marks are the means around their 10% and 90% points. Its count includes its share of the bonds, so a formally empty shell has one too.", "Energies are from the Fermi level, and states are counted down to −12 eV, or −17 for As 4s and As 4p. A shell may have gaps between its marks, so its centre is a mean and needn't be a level. Weight in a distant band can pull a mark far out, and the centre too.", "Densities of states are of both spins, and are converged to about 5%, except beside narrow peaks and in dips. Those at the Fermi level are averaged over about 0.1 eV, so beside a steep edge they take in its tail.", "The rest of the states lies in shells that aren't named, such as most elements' outer s, or in no orbital, as between the atoms. Most metals' empty p shells aren't projected on, so their neighbours' counts and shares take in part of that weight."], "structure": {"cell": {"a": 3.384, "b": 16.879, "c": 6.575}, "sites": [["Pd", "4a", 0, 0.04, 0], ["Pd", "4a", 0, 0.1677, 0.3727], ["Pd", "4a", 0, 0.3233, 0.5218], ["Pd", "4a", 0, 0.4161, 0.159], ["As", "4a", 0, 0.2016, 0.7533], ["As", "4a", 0, 0.4414, 0.7866]], "relaxed_in": "r²SCAN", "starting_structure": "a measured one from the Crystallography Open Database"}, "values": {"filled_shells": {"Pd 4d": {"electrons_per_atom": 9.2, "centre_eV": -3.16, "lower_mark_eV": -5.4, "upper_mark_eV": -1.4}, "As 4s": {"electrons_per_atom": 1.7, "centre_eV": -11.76, "lower_mark_eV": -13.0, "upper_mark_eV": -4.0}, "As 4p": {"electrons_per_atom": 3.4, "centre_eV": -4.6, "lower_mark_eV": -6.6, "upper_mark_eV": -0.8}}, "states_at_the_fermi_level_per_eV_per_atom": 0.28, "mean_states_per_eV_per_atom_in_ranges_from_the_fermi_level": {"−1.5 to 0 eV": 0.63, "−0.3 to 0 eV": 0.38, "0 to 0.3 eV": 0.28, "0 to 1.5 eV": 0.37}, "shares_at_the_fermi_level_percent": {"Pd 4d": 47, "As 4p": 37, "As 4s": 6, "the rest": 9}, "states_at_the_fermi_level_per_eV_per_atom_of_its_element": {"Pd 4d": 0.2, "As 4s": 0.055, "As 4p": 0.32}}, "ground_state": {"method": "r²SCAN", "program": "our DFT code", "energy_above_hull_meV_per_atom": 1, "magnetic_order": "none"}, "notes_on_the_results": {"notes": ["Within 1.5 eV of the Fermi level the density of states, per eV and atom and averaged over about 0.1 eV, is highest (1.26) at −1.45 eV. Within 1.5 eV of the Fermi level it is lowest (0.26) at +0.25 eV."]}, "run_times": {"this_property": ["Our DFT code, r²SCAN single point with density of states (12 atoms, 726 k-points, 4,000-point k-mesh for the density of states): 2.2 min on 16 vCPUs (AMD EPYC)."]}}